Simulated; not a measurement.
{"property": "energy of a planar fault", "host": "GaP", "host_structure": "zinc-blende", "fault": "antiphase boundary on (1 1 0)", "condition": "+3% of normal strain", "series": ["The antiphase boundary on (1 1 0) in zinc-blende GaP, by normal strain"], "definition": "The energy is the excess over the perfect crystal, for each unit of the fault's area. The two elements change places across the boundary, so that as built like atoms bond, as many of each. As it relaxed, its two sides moved 0.4 Å sideways from the ideal structure's. The strain lies along the normal, with the plane's lattice held, and the crystal free to shear. Every functional's energy is at r²SCAN's constant normal stress, and counts the work done against that, which is most of the strain's effect, so their agreement on it says little.", "method": "r²SCAN, with plane waves and PAW, in a periodic cell of 60 atoms with no vacuum, and two boundaries in its 60 Å. Its structure was searched for in the unstrained neutral crystal. The learned potential PET-MAD relaxed 4 shaken starts, and 4 in cells doubled in the plane. r²SCAN relaxed the ideal structure, the potential's lowest and a shake of the best, with the atoms and the cell's third vector free. No atom was added or removed. The best was then shaken and relaxed again with the normal strain, so a quite different form that this favours would be missed. The plane waves faded out smoothly about a cutoff of 360 eV, with Gaussian smearing of 0.01 eV, and energies are taken to zero width. It was relaxed on 7×5×1 k-points, and its energy is on 12×9×1. The DFT code's search for lower electronic states ran on each final structure, and included magnetic ones. HSE06, PBEsol and LDA repeated it as single points on r²SCAN's structures, at 300, 300 and 300 eV. The structures were scaled by 0.998 for PBEsol and 0.989 for LDA, which brings the pure host to that functional's own volume. HSE06 took the coarser mesh, and its energies add r²SCAN's change from that to the finer one. TASK gave band edges alone. There is no spin–orbit coupling, and no vibration or temperature. Neighbours are listed out to 2.88 Å, or to 1.22 times the nearest one's distance if that is more.", "known_errors": "Boundaries of this sort haven't been checked against measurements. Cells half as long again moved 14 faults' energies by 1.2 mJ/m² (0.5%) on average, and at most by 9 (2.5%). A search with about three times the starts changed none of 19 boundaries drawn at random. The effect of strain or of carriers hasn't been checked against measurements.", "fault_energy_mJ_per_m2": {"r2SCAN": 570, "HSE06": 581, "PBEsol": 492, "LDA": 492}, "agreement": "The methods agree on the sign. They span 89, or 17% of their mean size.", "band_edges": {"about": "These are one-electron levels of the repeated cell, with no exciton. Each shift is from the perfect crystal's edge, aligned by the atoms' potentials midway between faults, and a narrowing over the gap means that the bands overlap. r²SCAN looked for the edges at the crystal's valleys and along lines of the plane's zone, and the other functionals took its best k-points, which are in the cell's first two reciprocal vectors. A share is a level's within 4 Å of a fault's middle, where 27% of the atoms lie. A level that the fault binds weakly or repels depends on the faults' spacing. A shift away from the gap comes from the repetition, and a lone fault has none. Against 12 measured falls of an exciton's energy at stacking faults, HSE06's narrowing had a median error of 23% (0.03 eV). It was within 15% for six of seven faults in 4H-SiC and 78% too large for the (4,1) fault, and 31 to 52% too small in GaN, ZnO and GaAs. Other boundaries' levels weren't checked. Cells half as long again moved five narrowings by 0.02 eV (14%) on average, and more than doubled 3C-SiC's, which is polar.", "HSE06": {"perfect_gap_eV": 2.059, "narrowing_eV": 0.428, "last_filled_level": {"shift_eV": 0.314, "share_near_a_fault": 0.63, "k_in_the_plane": [0.0, 0.0]}, "first_empty_level": {"shift_eV": -0.115, "share_near_a_fault": 0.41, "k_in_the_plane": [0.5, 0.5]}}, "r2SCAN": {"perfect_gap_eV": 1.641, "narrowing_eV": 0.446, "last_filled_level": {"shift_eV": 0.285, "share_near_a_fault": 0.62, "k_in_the_plane": [0.0, 0.0]}, "first_empty_level": {"shift_eV": -0.161, "share_near_a_fault": 0.41, "k_in_the_plane": [0.5, 0.5]}}, "TASK": {"perfect_gap_eV": 2.167, "narrowing_eV": 0.51, "last_filled_level": {"shift_eV": 0.373, "share_near_a_fault": 0.66, "k_in_the_plane": [0.0, 0.0]}, "first_empty_level": {"shift_eV": -0.137, "share_near_a_fault": 0.44, "k_in_the_plane": [0.5, 0.5]}}, "agreement_on_the_narrowing": "The methods agree on the sign. They span 0.082, or 18% of their mean size."}, "at_the_fault_r2SCAN": {"energy_for_each_cell_of_the_plane_meV": 747.2, "area_of_that_cell_ang2": 21.02, "on_the_coarser_mesh_mJ_per_m2": 569, "expansion_along_the_normal_ang": 0.019, "nearest_inequivalent_atoms": [{"element": "Ga", "height_ang": -4.99, "neighbours_ang": "2 P at 2.372, 1 P at 2.383, 1 P at 2.390", "bader_charge_e": 0.92}, {"element": "P", "height_ang": -4.95, "neighbours_ang": "2 Ga at 2.372, 2 Ga at 2.408", "bader_charge_e": -0.91}, {"element": "P", "height_ang": -3.01, "neighbours_ang": "2 Ga at 2.369, 1 Ga at 2.383, 1 Ga at 2.389", "bader_charge_e": -0.92}, {"element": "Ga", "height_ang": -2.96, "neighbours_ang": "2 P at 2.369, 1 P at 2.410, 1 P at 2.445", "bader_charge_e": 0.91}, {"element": "P", "height_ang": -0.99, "neighbours_ang": "1 P at 2.243, 2 Ga at 2.400, 1 Ga at 2.445", "bader_charge_e": -0.63}, {"element": "Ga", "height_ang": -0.95, "neighbours_ang": "1 P at 2.389, 2 P at 2.400, 1 Ga at 2.446", "bader_charge_e": 0.64}]}, "perfect_crystal_r2SCAN": {"space_group": "F-43m (216)", "unstrained_cell_to_which_the_indices_refer": {"a_ang": 5.452, "b_ang": 5.452, "c_ang": 5.452, "alpha": 90.0, "beta": 90.0, "gamma": 90.0}, "bulk_modulus_at_fixed_shape_and_sites_GPa": 88, "unstrained_gap_eV": 1.85, "stress_xx_yy_zz_GPa_tension_positive": [0.8, 1.7, 4.8], "atoms": [{"element": "Ga", "neighbours_ang": "2 P at 2.372, 2 P at 2.397", "bader_charge_e": 0.92}, {"element": "P", "neighbours_ang": "2 Ga at 2.372, 2 Ga at 2.397", "bader_charge_e": -0.92}]}, "structure_r2SCAN": {"space_group": "Pmma (51)", "cell_ang": [[3.855, 0.0, 0.0], [0.0, 5.452, 0.0], [0.0, 0.0, 59.6]], "atoms_ang": ["Ga 1.927 2.940 0.976", "P 0.000 4.323 0.979", "Ga 0.000 0.214 2.966", "P 1.927 1.596 2.960", "Ga 1.927 2.939 4.942", "P 0.000 4.322 4.954", "Ga 0.000 0.214 6.945", "P 1.927 1.596 6.923", "Ga 1.927 2.937 8.901", "P 0.000 4.320 8.939", "Ga 0.000 0.230 10.928", "P 1.927 1.606 10.878", "Ga 1.927 2.815 12.938", "P 0.000 4.245 12.905", "P 0.000 -0.142 14.880", "Ga 1.927 1.287 14.847", "P 1.927 2.497 16.907", "Ga 0.000 3.872 16.857", "P 0.000 -0.218 18.846", "Ga 1.927 1.165 18.884", "P 1.927 2.507 20.862", "Ga 0.000 3.888 20.840", "P 0.000 -0.220 22.831", "Ga 1.927 1.163 22.843", "P 1.927 2.506 24.825", "Ga 0.000 3.888 24.819", "P 0.000 -0.221 26.806", "Ga 1.927 1.162 26.809", "P 1.927 2.506 28.793", "Ga 0.000 3.888 28.793", "P 0.000 -0.221 30.779", "Ga 1.927 1.162 30.776", "P 1.927 2.506 32.760", "Ga 0.000 3.888 32.766", "P 0.000 -0.220 34.754", "Ga 1.927 1.163 34.742", "P 1.927 2.507 36.723", "Ga 0.000 3.888 36.745", "P 0.000 -0.218 38.739", "Ga 1.927 1.165 38.701", "P 1.927 2.497 40.678", "Ga 0.000 3.872 40.728", "P 0.000 -0.142 42.706", "Ga 1.927 1.287 42.738", "Ga 1.927 2.815 44.647", "P 0.000 4.245 44.680", "Ga 0.000 0.230 46.657", "P 1.927 1.606 46.707", "Ga 1.927 2.937 48.684", "P 0.000 4.320 48.646", "Ga 0.000 0.214 50.640", "P 1.927 1.596 50.662", "Ga 1.927 2.939 52.643", "P 0.000 4.322 52.631", "Ga 0.000 0.214 54.619", "P 1.927 1.596 54.625", "Ga 1.927 2.940 56.609", "P 0.000 4.323 56.606", "Ga 0.000 0.215 58.593", "P 1.927 1.597 58.593"]}, "run_times": ["r²SCAN relaxation of the perfect crystal, in the DFT code (2 atoms): 7 s on 8 vCPUs (AMD EPYC).", "a search of a boundary's structures on the learned potential PET-MAD (60 atoms): 73 s on 16 vCPUs (AMD EPYC).", "r²SCAN relaxation of a fault, with single points of it and of the perfect crystal, in the DFT code (60 atoms): 436 s on 16 vCPUs (AMD EPYC).", "r²SCAN relaxation of a fault under its strain or carriers, with single points of it and of the perfect crystal, in the DFT code (60 atoms): 500 s on 16 vCPUs (AMD EPYC).", "HSE06 single points on r²SCAN's structures, in the DFT code (60 atoms): 509 s on 16 vCPUs (AMD EPYC).", "PBEsol search for the perfect crystal's volume, in the DFT code (2 atoms): 5 s on 8 vCPUs (AMD EPYC).", "PBEsol single points on r²SCAN's structures, in the DFT code (60 atoms): 180 s on 16 vCPUs (Intel Xeon).", "LDA search for the perfect crystal's volume, in the DFT code (2 atoms): 5 s on 8 vCPUs (AMD EPYC).", "LDA single points on r²SCAN's structures, in the DFT code (60 atoms): 149 s on 16 vCPUs (AMD EPYC).", "TASK single points on r²SCAN's structures, in the DFT code (60 atoms): 553 s on 16 vCPUs (AMD EPYC)."]}